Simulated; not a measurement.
{"formula": "Ag2HgGeTe3S", "space_group": "Cm", "property": "relaxed structure and formation energy", "method": {"name": "r²SCAN+rVV10", "program": "dft", "known_error": "On compounds with a large volume per atom in our tests, it missed measured formation enthalpies by 0.06 eV per atom and volumes by 1.7% on average. Its competing phases and elements may have used any of our builds. Put on one zero, their energies agreed within 0.13 meV per atom in nine of ten, but about one magnetic run in fifty ended in another state."}, "notes": ["The values with spin–orbit coupling rest on a further run, with no atom moved. All the others leave it out.", "The hull is built from a list of measured and predicted phases of these elements, in the same method. Most of those were relaxed by a learned potential and then loosely by DFT, which in a few left the potential's cell as it was.", "In our tests the cohesive energies of 22 transition metals missed by 0.4 eV per atom on average, and a compound carries its elements' errors in proportion.", "A label such as Te1 counts that element's sites, in the structure's order.", "The formation energy is relative to fcc Ag, solid Hg, diamond Ge, trigonal Te and orthorhombic S₈.", "Our list of phases has no other structure of this formula, so none was compared.", "r²SCAN+rVV10 puts Cu's and Ag's filled d levels too high, so such a compound's gap is typically 0.6 to 1.1 eV too narrow, and can close."], "caution": "Some of these results are doubtful; see the notes after them.", "structure": {"cell": {"a": 8.753, "b": 8.765, "c": 7.413, "beta": 125.43}, "sites": [["Ag", "4b", 0, 0.217, 0], ["Hg", "2a", 0.4256, 0, 0.5103], ["Ge", "2a", 0.9636, 0, 0.5453], ["Te", "2a", 0.3332, 0, 0.8138], ["Te", "4b", 0.3771, 0.2689, 0.2792], ["S", "2a", 0.8436, 0, 0.7389]], "relaxed_in": "r²SCAN+rVV10", "before_relaxation": {"source": "a calculated one from the Open Quantum Materials Database", "space_group": "Cm", "cell": {"a": 9.036, "b": 8.902, "c": 7.512, "beta": 125.68}, "sites": [["Ag", "4b", 0, 0.22, 0], ["Hg", "2a", 0.4263, 0, 0.5046], ["Ge", "2a", 0.9687, 0, 0.5433], ["Te", "2a", 0.3341, 0, 0.8076], ["Te", "4b", 0.3734, 0.2691, 0.2715], ["S", "2a", 0.856, 0, 0.7413]]}}, "values": {"formation_energy_eV_per_atom": -0.125, "energy_above_hull_meV_per_atom": 37, "cohesive_energy_eV_per_atom": 2.84, "band_gap_eV": 0.35, "gap_is_direct": true, "least_direct_gap_eV": 0.35, "density_g_per_cm3": 6.48, "volume_Å3_per_atom": 28.96, "magnetic_order": "none", "formation_energy_with_spin_orbit_eV_per_atom": -0.124, "band_gap_with_spin_orbit_eV": 0.25, "least_direct_gap_with_spin_orbit_eV": 0.25, "dimensions_of_bonding": 3, "is_polar": true, "nearest_neighbours_Å": {"Ge–S": 2.22, "Ag–S": 2.48, "Ge–Te": 2.61, "Hg–Te": 2.8}, "neighbours": {"Ag": "1 S at 2.48 Å and 3 Te (1 at 2.73, 1 at 2.80 and 1 at 2.84 Å) [AgSTe₃, with angles of 91 to 127°]", "Hg": "3 Te at 2.80 Å and 1 S at 3.01 Å [HgTe₃S, with angles of 93, 112, 115 and 119°]", "Ge": "1 S at 2.22 Å and 3 Te (2 at 2.61 and 1 at 2.64 Å) [GeSTe₃ tetrahedron, angles 102 to 117°]", "Te1": "1 Ge at 2.64 Å, 1 Hg at 2.80 Å and 2 Ag at 2.80 Å", "Te2": "1 Ge at 2.61 Å, 2 Ag at 2.73 and 2.84 Å and 1 Hg at 2.80 Å", "S": "1 Ge at 2.22 Å, 2 Ag at 2.48 Å and 1 Hg at 3.01 Å"}, "shortest_distances_of_other_pairs_Å": {"Ag–Ge": 3.72, "Ag–Ag": 3.8, "Ag–Hg": 3.93}, "lowest_mixture_of_other_formulas": [{"formula": "Hg2GeTe4", "space_group": "I-4", "share_of_atoms": 0.438, "formation_energy_eV_per_atom": -0.128, "structure_is_by_analogy": true}, {"formula": "Ag2Te", "space_group": "P2_1/c", "share_of_atoms": 0.375, "formation_energy_eV_per_atom": -0.081, "structure_is_from": "the Materials Project"}, {"formula": "GeS2", "space_group": "I-42d", "share_of_atoms": 0.188, "formation_energy_eV_per_atom": -0.399, "structure_is_from": "the Materials Project"}], "energy_above_that_mixture_meV_per_atom": 37}, "notes_on_the_results": {"notes": ["DFT reaches this structure both by itself and after a learned potential has taken the relaxation's first steps. No distortion of lower symmetry was looked for, except any that an order of spins or orbitals brings, so the crystal may be unstable against one.", "With a gap as narrow as this crystal's, r²SCAN+rVV10 can put the wrong valley lowest, as it does in Ge.", "Through its 3 Te and 1 S, Ag shares corners with 4 Ag (Ag–S/Te–Ag 100 to 125°), 4 Hg and 4 Ge. Through its 3 Te and 1 S, Hg shares corners with 8 Ag and 4 Ge. Through its 3 Te and 1 S, Ge shares corners with 8 Ag and 4 Hg.", "No moments survive from a start with parallel spins.", "The band gap is direct, at Γ.", "Spin–orbit coupling changes the gap by at most a third, and on average narrows the direct gaps by under a third of the least one, so the bands are taken not to be inverted by it."]}, "run_times": {"relaxation_and_ground_state": ["The learned potential PET-MAD, first guess at the structure, which DFT may not use (8 atoms): 11 s on 4 vCPUs (AMD EPYC).", "r²SCAN+rVV10 single point, 6 runs (8 atoms): from 13 s (60 k-points, light settings) to 29 s (180 k-points) on 4 vCPUs (AMD EPYC), summing to 1.8 min.", "r²SCAN+rVV10 single point, 2 runs (8 atoms, 6×6×6 k-mesh): 11 to 13 s each on 16 vCPUs (AMD EPYC).", "r²SCAN+rVV10 relaxation (8 atoms, 75 k-points, 9 steps): 18 s on 16 vCPUs (AMD EPYC).", "r²SCAN+rVV10 relaxation (8 atoms, 36 k-points, 6 steps): 20 s on 4 vCPUs (AMD EPYC).", "r²SCAN+rVV10 single point with band energies (8 atoms, 100 k-points, bands at 171 k-points): 17 s on 16 vCPUs (AMD EPYC).", "r²SCAN+rVV10 single point with band energies (8 atoms, 100 k-points, bands at 23 k-points): 25 s on 4 vCPUs (AMD EPYC).", "r²SCAN+rVV10+SOC single point with band energies, 2 runs (8 atoms, 60 k-points): 19 s (bands at 10 k-points) and 24 s (with a search for the band edges over many further k-points) on 16 vCPUs (AMD EPYC).", "Together these used 38 vCPU-minutes."]}}